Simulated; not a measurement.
{"formula": "Na2MnScTe4", "space_group": "P2/m", "property": "orbital make-up of the electronic states", "method": {"name": "r²SCAN+rVV10, with Löwdin's projections of the states", "program": "our DFT code", "known_error": "In our tests on 61 crystals, our DFT code and VASP agreed within 0.05 eV on a centre and 1 point on a share nine times in ten, but another choice of orbitals often changes a share by 10 to 60% of itself, and typically moves a centre by 0.1 eV, or by 0.3 for an early metal's d and 0.7 for a metal's p."}, "notes": ["Our DFT code projects the states on free atoms' orbitals, made orthogonal by Löwdin's method, and our own script averages over energy, so counts and shares are approximate.", "A shell's centre is the mean energy of the middle 80% of its filled states, over all its element's atoms, and its marks are the means around their 10% and 90% points. Its count includes its share of the bonds, so a formally empty shell has one too.", "Energies are from the Fermi level, and states are counted down to −12 eV, or −17 for Sc 3d, Te 5s and Te 5p. A shell may have gaps between its marks, so its centre is a mean and needn't be a level. Weight in a distant band can pull a mark far out, and the centre too.", "Densities of states are of both spins, and are converged to about 5%, except beside narrow peaks and in dips. Those at the Fermi level are averaged over about 0.1 eV, so beside a steep edge they take in its tail.", "The rest of the states lies in shells that aren't named, such as most elements' outer s, or in no orbital, as between the atoms. Most metals' empty p shells aren't projected on, so their neighbours' counts and shares take in part of that weight.", "The d shell of Sc is wide enough to take in part of the neighbours' states, so its weight in the filled states and at the Fermi level can be too high.", "These states are calculated without spin–orbit coupling, which would split Te 5p.", "The remaining notes are on the crystal's structure and ground state.", "r²SCAN+rVV10 can give a metal moments that are too large, or that the real one lacks, and can choose the wrong order."], "values": {"filled_shells": {"Mn 3d": {"electrons_per_atom": 5.4, "centre_eV": -3.42, "lower_mark_eV": -4.2, "upper_mark_eV": -1.7}, "Sc 3d": {"electrons_per_atom": 1.7, "centre_eV": null, "lower_mark_eV": null, "upper_mark_eV": -1.1}, "Te 5s": {"electrons_per_atom": 1.8, "centre_eV": -10.77, "lower_mark_eV": -11.4, "upper_mark_eV": -9.5}, "Te 5p": {"electrons_per_atom": 4.9, "centre_eV": -2.32, "lower_mark_eV": -4.0, "upper_mark_eV": -0.8}}, "states_at_the_fermi_level_per_eV_per_atom": 0.27, "mean_states_per_eV_per_atom_in_ranges_from_the_fermi_level": {"−1.5 to 0 eV": 0.49, "−0.3 to 0 eV": 0.28, "0 to 0.3 eV": 0.29, "0 to 1.5 eV": 0.14}, "shares_at_the_fermi_level_percent": {"Te 5p": 80, "Mn 3d": 12, "Sc 3d": 3, "Te 5s": 1, "the rest": 3}, "states_at_the_fermi_level_per_eV_per_atom_of_its_element": {"Mn 3d": 0.26, "Sc 3d": 0.074, "Te 5s": 0.006, "Te 5p": 0.43}}, "structure": {"cell": {"a": 7.147, "b": 4.147, "c": 7.815, "beta": 107.55}, "sites": [["Na", "1a", 0, 0, 0], ["Na", "1e", 0.5, 0.5, 0], ["Mn", "1f", 0, 0.5, 0.5], ["Sc", "1g", 0.5, 0, 0.5], ["Te", "2m", 0.2334, 0, 0.7157], ["Te", "2n", 0.2531, 0.5, 0.2814]], "relaxed_in": "r²SCAN+rVV10", "starting_structure": "a calculated one from the Alexandria database"}, "ground_state": {"method": "r²SCAN+rVV10", "program": "our DFT code", "energy_above_hull_meV_per_atom": 30, "magnetic_order": "ferromagnetic"}, "notes_on_the_results": {"notes": ["Part of Sc 3d lies far down, among the s bands, which pull its lower mark down to −7.1 eV, and can pull its centre too, which comes out at −2.29 eV, so neither is given as a value.", "Within 1.5 eV of the Fermi level the density of states, per eV and atom and averaged over about 0.1 eV, is highest (1.12) at the lower end of that range. Unaveraged, it is under 0.002, as in a gap or a very light band, from about +0.58 to +1.13 eV."]}, "run_times": {"this_property": ["Our DFT code, r²SCAN+rVV10 single point with density of states (8 atoms, 225 k-points, 1,440-point k-mesh for the density of states, spin-polarised): 2.2 min on 16 vCPUs (Intel Xeon)."]}}